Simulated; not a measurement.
{"material": "MnSi on β-Ga₂O₃(100)", "family": "contacts to zinc oxide and gallium oxide", "design": {"semiconductor": "beta-Ga2O3", "face": "(100)", "contact": "MnSi"}, "name": "MnSi on β-Ga₂O₃(100)", "semiconductor": "beta-Ga2O3", "semiconductor_face": "(100)", "contact": "MnSi", "contact_structure": "FeSi type", "contact_space_group": "P2_13", "spin": "collinear, started from parallel moments", "terminating_element": null, "segregated_element": null, "method": "Periodic cells of alternating semiconductor and contact, each with two interfaces and its own orientation of the contact, which takes the strain. The learned potential PET-MAD chose each cell's endings and arrangement. The DFT code then relaxed all but the semiconductor's middle in r²SCAN (PAW, 480 eV). That build's own runs of the bulk crystals set its energies and levels against tables of the crystals' lattices, energies of formation and HSE06 band edges. Those tables and the comparison with measurements were made beforehand, with older builds of the DFT code. A barrier joins r²SCAN's Fermi level to the bulk's HSE06 band edges through the electrostatic potential in that middle. It and the interface energy are means of the cell's two interfaces. The interface energy is against the bulk semiconductor and the strained contact, whose strain energy is r²SCAN's, at the chemical potentials given, which are in the middle of any range that is left free, and against the pure element for any added atoms. What any stress in that crystal adds to their difference is taken out. The comparison with measurements doesn't test that strain energy. The interface energy with no reservoir has each cell at the potentials that favour it least, of those that the two crystals allow. A relaxation has settled once its forces are under 0.12 eV/Å and the next step promises under 0.03 eV, or once they are under 0.35 eV/Å and two steps have gained under 0.03 eV.", "check_against_measurements": {"summary": "This method failed its comparison with measurements on such contacts. Against published electron barriers of 28 contacts on ZnO and β-Ga₂O₃, it was 0.57 eV off (root mean square), and 0.28 eV too low on average. The difference between two contacts was 0.75 eV off, which is worse than the 0.25 eV of predicting none, as it makes barriers vary with the metal far more than measured ones do. Compounds and interface energies are unchecked. That comparison came before the search was made to favour stoichiometric faces, and a rerun of most of its cases was still worse than predicting none. The calculated gaps of ZnO and β-Ga₂O₃ are only 2.50 and 4.19 eV, against a measured 3.35 (as quoted in Allen's thesis, University of Canterbury, 2008) and 4.88 (as quoted by Mock et al., Physical Review B 96, 245205, 2017), so hole barriers are probably too low. So these values are this method's, and aren't known to be a real contact's.", "properties": {}}, "notes": ["manganese's chemical potential is against its body-centred cubic crystal with parallel spins, and not the real α-Mn", "every interface is clean and at 0 K; the search lets the outer 3 to 4 Å of each crystal mix, which for a reactive metal can take up most or all of the contact, as that may be only 11 Å thick", "the search is short and can miss the lowest arrangement, and the barriers have no image lowering or band bending", "the k-mesh is shifted to leave out the zone's centre, so states at a band's very edge aren't sampled; a negative barrier means that the Fermi level lies in the band, and its size is rough", "in choosing the cells, any more or less O than a stoichiometric face has was priced at whichever end of the semiconductor's range of chemical potentials favours it least"], "caution": "Some of these results are doubtful; see the notes after them.", "electron_barrier_eV": 0.33, "hole_barrier_eV": 3.86, "hse06_band_gap_eV": 4.19, "interface_energy_J_per_m2": 1.8, "interface_energy_with_no_reservoir_J_per_m2": 2.14, "values_are": "means over the cells", "cells_without_a_result": 0, "barrier_standard_error_eV": 0.2, "barrier_standard_error_is": "from the difference between a cell's two interfaces", "chemical_potentials_against_the_elements_eV": {"Ga": -2.61, "O": -1.74, "Mn": -0.46, "Si": -0.46}, "cells": [{"contact_face": "(111)", "contact_strains_percent": [4.1, -5.7], "area_angstrom2": 35.3, "formula": "Ga36Mn20O54Si21", "electron_barrier_eV": 0.23, "hole_barrier_eV": 3.95, "interface_energy_J_per_m2": 2.13, "rough_electron_barriers_at_the_semiconductors_upper_and_lower_faces_from_the_field_in_its_middle_eV": [-0.12, 0.58], "k_mesh": [6, 6, 1], "largest_force_eV_per_angstrom": 0.159, "relaxation_settled": true, "thickest_mixed_layer_angstrom": 0.0, "contact_atoms": 41, "contact_atoms_over_3.6_angstrom_from_the_semiconductors": 24, "structure_from_the_learned_potential": {"lattice_angstrom": [[-6.077, 0.0, 0.0], [-3.038, -5.808, 0.0], [-2.353, -1.55, 40.892]], "species": ["Si", "Mn", "Si", "Si", "Si", "Mn", "Mn", "Mn", "Si", "Ga", "O", "O", "O", "Ga", "Ga", "O", "O", "O", "O", "Ga", "Ga", "Ga", "O", "O", "O", "O", "Ga", "Ga", "Ga", "Ga", "O", "O", "O", "O", "O", "O", "O", "O", "Ga", "Ga", "Ga", "Ga", "O", "O", "O", "O", "Ga", "Ga", "Ga", "Ga", "O", "O", "O", "O", "O", "O", "O", "O", "Ga", "Ga", "Ga", "Ga", "O", "O", "O", "O", "Ga", "Ga", "Ga", "Ga", "O", "O", "O", "O", "O", "O", "O", "O", "Ga", "Ga", "Ga", "Ga", "O", "O", "O", "O", "Ga", "Ga", "Ga", "O", "O", "Ga", "O", "O", "O", "Ga", "O", "Ga", "O", "Si", "Si", "Mn", "Si", "Si", "Mn", "Mn", "Mn", "Si", "Mn", "Si", "Si", "Si", "Mn", "Mn", "Mn", "Si", "Mn", "Si", "Si", "Si", "Mn", "Mn", "Mn", "Si", "Mn", "Si", "Si", "Si", "Mn", "Mn", "Mn"], "cartesian_positions_angstrom": [[-8.676, -5.295, -16.613], [-2.567, -1.387, -16.226], [-7.201, -3.104, -15.677], [-5.025, -5.001, -15.656], [-4.633, -1.993, -15.637], [-6.418, -0.84, -14.832], [-7.197, -5.252, -14.801], [-3.275, -3.859, -14.732], [-2.339, -1.444, -13.853], [-5.691, -3.512, -13.678], [-8.738, -5.291, -13.638], [-3.396, -0.346, -13.189], [-2.832, -2.797, -13.04], [-5.09, -1.177, -12.814], [-2.96, -2.991, -10.982], [-4.69, -1.507, -11.018], [-1.476, -1.626, -11.008], [-4.546, -4.156, -10.992], [-7.554, -4.232, -10.966], [-6.106, -2.988, -10.705], [-4.55, -5.814, -10.088], [-7.597, -5.759, -9.931], [-6.04, -5.773, -9.009], [-3.071, -5.766, -8.989], [-3.04, -2.881, -8.975], [-6.073, -2.904, -8.842], [-4.517, -2.89, -7.854], [-1.557, -2.87, -7.852], [-3.031, -0.053, -7.035], [-6.082, -0.076, -7.03], [-4.544, -1.264, -7.012], [-1.53, -1.275, -6.967], [-7.606, -4.468, -6.904], [-4.546, -4.468, -6.883], [-3.033, -5.658, -5.06], [-6.08, -5.652, -5.06], [-3.038, -3.038, -4.931], [-6.076, -3.038, -4.931], [-7.596, -4.247, -4.864], [-4.557, -4.247, -4.864], [-6.076, -1.428, -4.054], [-3.038, -1.428, -4.054], [-4.557, -1.385, -3.02], [-1.519, -1.385, -3.02], [-7.596, -4.382, -2.931], [-4.557, -4.382, -2.931], [-6.076, -4.339, -1.897], [-3.038, -4.339, -1.897], [-4.557, -1.52, -1.087], [-1.519, -1.52, -1.087], [-3.038, -2.729, -1.02], [-6.076, -2.729, -1.02], [-3.038, -0.118, -0.913], [-6.076, -0.118, -0.913], [-4.557, -1.303, 0.913], [-1.519, -1.303, 0.913], [-7.596, -4.5, 1.02], [-4.557, -4.5, 1.02], [-6.076, -5.709, 1.087], [-3.038, -5.709, 1.087], [-4.557, -2.89, 1.897], [-1.519, -2.89, 1.897], [-3.038, -2.847, 2.931], [-6.076, -2.847, 2.931], [-3.038, -0.036, 3.02], [-6.076, -0.036, 3.02], [-4.557, -5.802, 4.054], [-7.596, -5.802, 4.054], [-3.038, -2.982, 4.864], [-6.076, -2.982, 4.864], [-7.596, -4.192, 4.931], [-4.557, -4.192, 4.931], [-1.515, -1.569, 5.071], [-4.561, -1.566, 5.073], [-3.044, -2.763, 6.892], [-6.072, -2.762, 6.913], [-3.034, -0.123, 7.02], [-6.082, -0.134, 7.065], [-1.526, -1.346, 7.019], [-4.552, -1.338, 7.024], [-6.062, -4.334, 7.914], [-3.056, -4.314, 7.915], [-1.546, -1.521, 8.954], [-7.598, -4.307, 8.977], [-4.522, -1.473, 8.974], [-4.559, -4.278, 9.017], [-6.08, -1.469, 9.884], [-3.025, -1.433, 10.014], [-7.621, -4.537, 10.871], [-6.058, -5.64, 10.941], [-3.09, -5.776, 10.994], [-4.579, -4.412, 11.003], [-3.001, -3.012, 11.043], [-6.042, -2.86, 11.153], [-7.731, -4.403, 12.763], [-6.218, -1.74, 12.754], [-4.396, -4.123, 12.982], [-2.85, -2.771, 12.976], [-4.376, -1.53, 13.269], [-7.84, -4.924, 14.295], [-4.436, -4.605, 14.587], [-1.542, -1.175, 14.583], [-3.934, -1.512, 14.965], [-6.546, -2.947, 15.316], [-5.89, -0.555, 15.786], [-2.706, -3.488, 15.806], [-6.334, -5.168, 15.848], [-1.989, -1.165, 16.781], [-4.893, -3.02, 16.863], [-7.039, -3.657, 17.637], [-3.422, -4.77, 17.64], [-4.356, -0.772, 17.63], [-5.62, -5.382, 18.383], [-2.766, -2.532, 18.416], [-6.445, -1.189, 18.393], [-4.987, -3.032, 19.19], [-7.949, -4.95, 19.525], [-3.986, -5.54, 20.167], [-3.395, -0.861, 20.195], [-7.397, -2.685, 20.196], [-5.621, -1.5, 20.913], [-5.78, -4.408, 20.932], [-3.449, -3.104, 20.939], [-8.002, -4.929, 21.777], [-1.871, -1.048, 22.051], [-3.988, -1.655, 22.725], [-6.416, -2.769, 22.753], [-4.359, -4.584, 22.734], [-2.57, -3.401, 23.456], [-5.786, -0.501, 23.472], [-6.464, -5.02, 23.506]]}, "structure_relaxed_in_r2scan": {"lattice_angstrom": [[-6.077, 0.0, 0.0], [-3.038, -5.808, 0.0], [-2.122, -1.766, 41.507]], "species": ["Si", "Mn", "Si", "Si", "Si", "Mn", "Mn", "Mn", "Si", "Ga", "O", "O", "O", "Ga", "Ga", "O", "O", "O", "O", "Ga", "Ga", "Ga", "O", "O", "O", "O", "Ga", "Ga", "Ga", "Ga", "O", "O", "O", "O", "O", "O", "O", "O", "Ga", "Ga", "Ga", "Ga", "O", "O", "O", "O", "Ga", "Ga", "Ga", "Ga", "O", "O", "O", "O", "O", "O", "O", "O", "Ga", "Ga", "Ga", "Ga", "O", "O", "O", "O", "Ga", "Ga", "Ga", "Ga", "O", "O", "O", "O", "O", "O", "O", "O", "Ga", "Ga", "Ga", "Ga", "O", "O", "O", "O", "Ga", "Ga", "Ga", "O", "O", "Ga", "O", "O", "O", "Ga", "O", "Ga", "O", "Si", "Si", "Mn", "Si", "Si", "Mn", "Mn", "Mn", "Si", "Mn", "Si", "Si", "Si", "Mn", "Mn", "Mn", "Si", "Mn", "Si", "Si", "Si", "Mn", "Mn", "Mn", "Si", "Mn", "Si", "Si", "Si", "Mn", "Mn", "Mn"], "cartesian_positions_angstrom": [[-8.946, -5.309, -16.827], [-2.791, -1.403, -16.44], [-7.461, -3.159, -15.873], [-5.233, -4.961, -15.844], [-4.895, -2.021, -15.814], [-6.721, -0.871, -15.061], [-7.481, -5.395, -14.949], [-3.514, -3.802, -14.738], [-2.507, -1.512, -13.911], [-6.005, -3.29, -13.827], [-9.008, -5.551, -13.67], [-3.548, -0.397, -13.281], [-2.907, -2.827, -12.991], [-5.201, -1.22, -12.765], [-2.978, -2.966, -10.991], [-4.66, -1.507, -10.958], [-1.474, -1.623, -10.951], [-4.546, -4.156, -10.917], [-7.567, -4.215, -10.931], [-6.099, -2.992, -10.724], [-4.548, -5.808, -10.056], [-7.594, -5.748, -9.918], [-6.044, -5.771, -8.968], [-3.063, -5.766, -8.952], [-3.037, -2.879, -8.943], [-6.073, -2.909, -8.834], [-4.522, -2.887, -7.861], [-1.548, -2.863, -7.856], [-3.03, -0.056, -7.029], [-6.075, -0.075, -7.024], [-4.542, -1.276, -6.971], [-1.524, -1.276, -6.934], [-7.599, -4.457, -6.87], [-4.545, -4.465, -6.857], [-3.035, -5.648, -5.028], [-6.08, -5.642, -5.028], [-3.038, -3.038, -4.931], [-6.076, -3.038, -4.931], [-7.596, -4.247, -4.864], [-4.557, -4.247, -4.864], [-6.076, -1.428, -4.054], [-3.038, -1.428, -4.054], [-4.557, -1.385, -3.02], [-1.519, -1.385, -3.02], [-7.596, -4.382, -2.931], [-4.557, -4.382, -2.931], [-6.076, -4.339, -1.897], [-3.038, -4.339, -1.897], [-4.557, -1.52, -1.087], [-1.519, -1.52, -1.087], [-3.038, -2.729, -1.02], [-6.076, -2.729, -1.02], [-3.038, -0.118, -0.913], [-6.076, -0.118, -0.913], [-4.557, -1.303, 0.913], [-1.519, -1.303, 0.913], [-7.596, -4.5, 1.02], [-4.557, -4.5, 1.02], [-6.076, -5.709, 1.087], [-3.038, -5.709, 1.087], [-4.557, -2.89, 1.897], [-1.519, -2.89, 1.897], [-3.038, -2.847, 2.931], [-6.076, -2.847, 2.931], [-3.038, -0.036, 3.02], [-6.076, -0.036, 3.02], [-4.557, -5.802, 4.054], [-7.596, -5.802, 4.054], [-3.038, -2.982, 4.864], [-6.076, -2.982, 4.864], [-7.596, -4.192, 4.931], [-4.557, -4.192, 4.931], [-1.518, -1.577, 5.044], [-4.558, -1.575, 5.042], [-3.044, -2.768, 6.869], [-6.074, -2.764, 6.874], [-3.036, -0.124, 6.98], [-6.08, -0.127, 7.011], [-1.523, -1.347, 7.015], [-4.554, -1.341, 7.018], [-6.07, -4.337, 7.896], [-3.054, -4.327, 7.914], [-1.53, -1.516, 8.929], [-7.595, -4.302, 8.94], [-4.538, -1.491, 8.943], [-4.569, -4.278, 8.971], [-6.077, -1.485, 9.912], [-3.027, -1.44, 9.974], [-7.601, -4.517, 10.872], [-6.055, -5.647, 10.886], [-3.063, -5.725, 10.885], [-4.56, -4.451, 10.979], [-3.03, -3.012, 10.991], [-6.101, -2.931, 11.114], [-7.697, -4.42, 12.77], [-6.385, -1.879, 12.83], [-4.348, -4.182, 12.916], [-2.961, -2.739, 12.922], [-4.574, -1.603, 13.255], [-7.753, -4.869, 14.319], [-4.352, -4.822, 14.472], [-1.82, -1.299, 14.57], [-4.07, -1.566, 14.953], [-6.54, -2.892, 15.392], [-5.876, -0.453, 15.962], [-2.748, -3.489, 15.849], [-6.266, -5.192, 15.917], [-1.997, -1.259, 16.845], [-4.869, -2.944, 17.012], [-7.03, -3.706, 17.775], [-3.45, -4.745, 17.795], [-4.333, -0.749, 17.777], [-5.608, -5.405, 18.608], [-2.762, -2.572, 18.578], [-6.493, -1.233, 18.592], [-4.976, -3.093, 19.408], [-7.935, -5.004, 19.732], [-4.0, -5.657, 20.471], [-3.407, -0.976, 20.409], [-7.402, -2.742, 20.421], [-5.627, -1.588, 21.242], [-5.804, -4.496, 21.196], [-3.466, -3.234, 21.251], [-8.006, -5.103, 22.096], [-1.873, -1.172, 22.365], [-4.019, -1.838, 23.113], [-6.456, -2.949, 23.08], [-4.374, -4.716, 23.063], [-2.607, -3.579, 23.906], [-5.809, -0.68, 23.898], [-6.49, -5.218, 23.902]]}}, {"contact_face": "(111)", "contact_strains_percent": [4.1, -5.7], "area_angstrom2": 35.3, "formula": "Ga31Mn20O48Si20", "electron_barrier_eV": 0.43, "hole_barrier_eV": 3.76, "interface_energy_J_per_m2": 1.46, "rough_electron_barriers_at_the_semiconductors_upper_and_lower_faces_from_the_field_in_its_middle_eV": [0.62, 0.24], "k_mesh": [6, 6, 1], "largest_force_eV_per_angstrom": 0.133, "relaxation_settled": true, "thickest_mixed_layer_angstrom": 0.0, "contact_atoms": 40, "contact_atoms_over_3.6_angstrom_from_the_semiconductors": 27, "structure_from_the_learned_potential": {"lattice_angstrom": [[-6.077, 0.0, 0.0], [-3.038, -5.808, 0.0], [-0.581, -0.922, 37.269]], "species": ["Mn", "Mn", "Mn", "Si", "Mn", "Si", "Si", "Si", "Mn", "Mn", "Mn", "Mn", "O", "O", "Ga", "O", "O", "Ga", "Ga", "Ga", "O", "O", "O", "O", "Ga", "Ga", "Ga", "Ga", "O", "O", "O", "O", "O", "O", "O", "O", "Ga", "Ga", "Ga", "Ga", "O", "O", "O", "O", "Ga", "Ga", "Ga", "Ga", "O", "O", "O", "O", "O", "O", "O", "O", "Ga", "Ga", "Ga", "Ga", "O", "O", "O", "O", "Ga", "Ga", "Ga", "Ga", "O", "O", "O", "O", "O", "O", "O", "O", "Ga", "Ga", "Ga", "Ga", "O", "O", "O", "O", "Ga", "Ga", "Ga", "O", "O", "O", "O", "Si", "Si", "Si", "Si", "Mn", "Mn", "Mn", "Si", "Mn", "Si", "Si", "Si", "Mn", "Mn", "Mn", "Si", "Mn", "Si", "Si", "Si", "Mn", "Mn", "Mn", "Si", "Mn", "Si", "Si", "Si"], "cartesian_positions_angstrom": [[-4.183, -0.491, -15.755], [-3.41, -4.78, -15.734], [-7.138, -3.379, -15.72], [-4.775, -2.927, -14.982], [-1.942, -0.892, -14.832], [-2.577, -3.318, -13.868], [-5.886, -0.27, -13.836], [-6.533, -5.095, -13.813], [-6.464, -2.641, -13.499], [-4.085, -1.6, -13.193], [-4.446, -4.467, -13.142], [-1.82, -1.217, -12.731], [-4.495, -1.603, -11.077], [-4.498, -4.253, -11.059], [-6.084, -2.953, -10.989], [-7.635, -4.167, -10.892], [-1.593, -1.517, -10.847], [-3.039, -2.943, -10.767], [-7.591, -5.818, -10.077], [-4.557, -5.731, -9.907], [-6.042, -2.905, -9.001], [-2.999, -5.777, -8.993], [-6.113, -5.746, -8.986], [-3.066, -2.911, -8.884], [-7.563, -2.903, -7.91], [-4.587, -2.877, -7.839], [-6.07, -0.062, -7.028], [-3.042, -0.078, -7.027], [-1.508, -1.281, -7.049], [-4.564, -1.279, -6.967], [-4.565, -4.477, -6.906], [-7.585, -4.464, -6.901], [-3.041, -5.654, -5.066], [-6.072, -5.659, -5.066], [-3.038, -3.038, -4.931], [-6.076, -3.038, -4.931], [-7.596, -4.247, -4.864], [-4.557, -4.247, -4.864], [-6.076, -1.428, -4.054], [-3.038, -1.428, -4.054], [-4.557, -1.385, -3.02], [-1.519, -1.385, -3.02], [-7.596, -4.382, -2.931], [-4.557, -4.382, -2.931], [-6.076, -4.339, -1.897], [-3.038, -4.339, -1.897], [-4.557, -1.52, -1.087], [-1.519, -1.52, -1.087], [-3.038, -2.729, -1.02], [-6.076, -2.729, -1.02], [-3.038, -0.118, -0.913], [-6.076, -0.118, -0.913], [-4.557, -1.303, 0.913], [-1.519, -1.303, 0.913], [-7.596, -4.5, 1.02], [-4.557, -4.5, 1.02], [-6.076, -5.709, 1.087], [-3.038, -5.709, 1.087], [-4.557, -2.89, 1.897], [-1.519, -2.89, 1.897], [-3.038, -2.847, 2.931], [-6.076, -2.847, 2.931], [-3.038, -0.036, 3.02], [-6.076, -0.036, 3.02], [-4.557, -5.802, 4.054], [-7.596, -5.802, 4.054], [-3.038, -2.982, 4.864], [-6.076, -2.982, 4.864], [-7.596, -4.192, 4.931], [-4.557, -4.192, 4.931], [-1.515, -1.572, 5.067], [-4.563, -1.574, 5.058], [-3.057, -2.768, 6.877], [-6.06, -2.762, 6.9], [-3.058, -0.18, 6.992], [-6.064, -0.208, 7.08], [-1.534, -1.374, 7.045], [-4.545, -1.407, 7.06], [-6.164, -4.373, 7.839], [-2.984, -4.355, 7.843], [-4.585, -4.338, 8.863], [-7.608, -4.201, 8.896], [-1.553, -1.4, 9.028], [-4.456, -1.629, 9.134], [-6.062, -1.573, 9.97], [-2.917, -1.758, 10.223], [-4.448, -4.736, 10.619], [-8.914, -5.683, 10.835], [-2.764, -0.075, 11.261], [-3.78, -3.102, 11.349], [-7.011, -2.322, 11.39], [-8.506, -5.673, 12.454], [-6.059, -5.79, 13.014], [-6.822, -2.121, 13.05], [-3.522, -3.254, 13.075], [-7.698, -4.208, 13.936], [-4.734, -1.356, 13.946], [-4.017, -5.54, 14.038], [-5.475, -3.673, 14.476], [-2.486, -1.755, 14.781], [-6.433, -1.218, 15.694], [-4.014, -0.05, 15.711], [-3.014, -4.002, 15.721], [-4.834, -5.198, 16.324], [-4.639, -2.371, 16.388], [-6.93, -3.6, 16.385], [-2.425, -1.798, 17.148], [-8.564, -5.667, 17.562], [-6.449, -5.082, 18.172], [-4.008, -3.969, 18.194], [-6.06, -2.117, 18.202], [-1.766, -3.315, 18.888], [-1.616, -0.423, 18.905], [-3.938, -1.71, 18.934], [-8.515, -5.708, 19.814], [-5.52, -3.773, 20.06], [-3.406, -3.221, 20.654], [-6.991, -2.079, 20.705], [-3.068, -0.163, 20.692]]}, "structure_relaxed_in_r2scan": {"lattice_angstrom": [[-6.077, 0.0, 0.0], [-3.038, -5.808, 0.0], [-0.142, -0.647, 37.944]], "species": ["Mn", "Mn", "Mn", "Si", "Mn", "Si", "Si", "Si", "Mn", "Mn", "Mn", "Mn", "O", "O", "Ga", "O", "O", "Ga", "Ga", "Ga", "O", "O", "O", "O", "Ga", "Ga", "Ga", "Ga", "O", "O", "O", "O", "O", "O", "O", "O", "Ga", "Ga", "Ga", "Ga", "O", "O", "O", "O", "Ga", "Ga", "Ga", "Ga", "O", "O", "O", "O", "O", "O", "O", "O", "Ga", "Ga", "Ga", "Ga", "O", "O", "O", "O", "Ga", "Ga", "Ga", "Ga", "O", "O", "O", "O", "O", "O", "O", "O", "Ga", "Ga", "Ga", "Ga", "O", "O", "O", "O", "Ga", "Ga", "Ga", "O", "O", "O", "O", "Si", "Si", "Si", "Si", "Mn", "Mn", "Mn", "Si", "Mn", "Si", "Si", "Si", "Mn", "Mn", "Mn", "Si", "Mn", "Si", "Si", "Si", "Mn", "Mn", "Mn", "Si", "Mn", "Si", "Si", "Si"], "cartesian_positions_angstrom": [[-4.661, -0.489, -16.119], [-3.753, -4.678, -16.097], [-7.512, -3.402, -16.167], [-5.209, -2.822, -15.358], [-2.355, -0.937, -15.089], [-2.832, -3.158, -14.221], [-6.294, -0.264, -14.212], [-6.871, -5.066, -14.249], [-6.726, -2.772, -13.695], [-4.513, -1.546, -13.3], [-4.7, -4.3, -13.315], [-1.97, -1.066, -12.646], [-4.382, -1.537, -11.128], [-4.501, -4.257, -11.076], [-6.141, -2.952, -11.191], [-7.676, -4.176, -10.921], [-1.605, -1.546, -10.802], [-3.058, -2.964, -10.687], [-7.578, -5.802, -10.062], [-4.555, -5.727, -9.899], [-6.044, -2.901, -8.998], [-2.993, -5.771, -8.975], [-6.107, -5.74, -8.952], [-3.072, -2.919, -8.824], [-7.542, -2.894, -7.914], [-4.616, -2.874, -7.836], [-6.067, -0.057, -7.029], [-3.042, -0.082, -7.021], [-1.504, -1.28, -7.014], [-4.568, -1.28, -6.937], [-4.567, -4.476, -6.872], [-7.584, -4.458, -6.873], [-3.041, -5.647, -5.04], [-6.073, -5.653, -5.038], [-3.038, -3.038, -4.931], [-6.076, -3.038, -4.931], [-7.596, -4.247, -4.864], [-4.557, -4.247, -4.864], [-6.076, -1.428, -4.054], [-3.038, -1.428, -4.054], [-4.557, -1.385, -3.02], [-1.519, -1.385, -3.02], [-7.596, -4.382, -2.931], [-4.557, -4.382, -2.931], [-6.076, -4.339, -1.897], [-3.038, -4.339, -1.897], [-4.557, -1.52, -1.087], [-1.519, -1.52, -1.087], [-3.038, -2.729, -1.02], [-6.076, -2.729, -1.02], [-3.038, -0.118, -0.913], [-6.076, -0.118, -0.913], [-4.557, -1.303, 0.913], [-1.519, -1.303, 0.913], [-7.596, -4.5, 1.02], [-4.557, -4.5, 1.02], [-6.076, -5.709, 1.087], [-3.038, -5.709, 1.087], [-4.557, -2.89, 1.897], [-1.519, -2.89, 1.897], [-3.038, -2.847, 2.931], [-6.076, -2.847, 2.931], [-3.038, -0.036, 3.02], [-6.076, -0.036, 3.02], [-4.557, -5.802, 4.054], [-7.596, -5.802, 4.054], [-3.038, -2.982, 4.864], [-6.076, -2.982, 4.864], [-7.596, -4.192, 4.931], [-4.557, -4.192, 4.931], [-1.516, -1.581, 5.04], [-4.562, -1.581, 5.03], [-3.058, -2.768, 6.856], [-6.056, -2.758, 6.868], [-3.052, -0.172, 6.95], [-6.07, -0.192, 7.035], [-1.534, -1.37, 7.039], [-4.547, -1.394, 7.062], [-6.144, -4.372, 7.826], [-2.987, -4.354, 7.85], [-4.582, -4.344, 8.86], [-7.592, -4.212, 8.859], [-1.561, -1.414, 8.989], [-4.482, -1.608, 9.078], [-6.074, -1.539, 9.954], [-2.946, -1.697, 10.187], [-4.465, -4.68, 10.652], [-8.917, -5.635, 10.774], [-2.794, -0.044, 11.198], [-3.798, -3.022, 11.31], [-6.989, -2.307, 11.361], [-8.473, -5.568, 12.383], [-6.093, -5.736, 12.988], [-6.809, -2.112, 13.026], [-3.575, -3.169, 13.064], [-7.717, -4.147, 13.943], [-4.78, -1.263, 13.942], [-3.997, -5.476, 13.97], [-5.489, -3.636, 14.48], [-2.491, -1.713, 14.797], [-6.435, -1.037, 15.743], [-3.997, 0.057, 15.71], [-3.047, -3.962, 15.724], [-4.83, -5.113, 16.489], [-4.612, -2.213, 16.419], [-6.941, -3.462, 16.455], [-2.418, -1.628, 17.273], [-8.574, -5.537, 17.67], [-6.424, -4.87, 18.358], [-3.986, -3.766, 18.312], [-6.052, -1.996, 18.3], [-1.76, -3.132, 19.122], [-1.59, -0.248, 19.106], [-3.92, -1.492, 19.132], [-8.497, -5.442, 20.004], [-5.522, -3.558, 20.269], [-3.386, -2.903, 20.992], [-6.999, -1.788, 20.965], [-3.016, 0.003, 20.981]]}}], "notes_on_the_results": {"notes": ["in each cell the relaxation counts as settled only because its last two steps gained under 0.03 eV, so its energy could fall further", "at electron barriers under 0.31 eV the Fermi level is inside r²SCAN's own conduction band, whose electrons may hold the barrier up", "the search could add or remove atoms at the chemical potentials given, as if from a reservoir, and the interface energy includes what that gained; had the two crystals been their only source, with pure elements left over, the same cells would give 2.14 J/m², or less if those elements reacted in turn", "the valence edge is the highest level on the k-mesh, without spin–orbit coupling, so the gap and the hole barrier may be a little over this method's converged values", "the learned potential has no spin; in r²SCAN the moments were started parallel, and some may have turned over; no other start was tried, though another order may lie lower, and the real crystal may be antiferromagnetic or nonmagnetic"]}, "run_times": ["structure search with the learned potential PET-MAD, 2 runs (119 to 131 atoms): 558 to 829 s each on 16 vCPUs (AMD EPYC).", "r²SCAN relaxation, 2 runs (119 to 131 atoms): 2,851 to 3,939 s each on 16 vCPUs (Intel Xeon).", "r²SCAN single point (131 atoms): 11,487 s on 16 vCPUs (Intel Xeon).", "r²SCAN relaxation of a contact's cell (119 atoms): 340 s on 32 vCPUs (AMD EPYC).", "r²SCAN single point of a contact's cell (119 atoms): 162 s on 60 vCPUs (AMD EPYC).", "r²SCAN single point of the bulk semiconductor in the DFT code (10 atoms): 6 s on 16 vCPUs (AMD EPYC).", "r²SCAN single points of the bulk references in the DFT code, 5 runs (1 to 10 atoms): 5 to 26 s each on 8 vCPUs (AMD EPYC, Intel Xeon).", "r²SCAN single points of the bulk references in the DFT code (2 atoms): 5 s on 16 vCPUs (AMD EPYC).", "r²SCAN relaxation of the bulk contact, strained and unstrained, in the DFT code, 2 runs (8 atoms): 383 to 384 s each on 4 vCPUs (AMD EPYC)."]}